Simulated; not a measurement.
{"defect": "a vacancy of O", "passivant": "2 F", "place": "3.1 Å into the amorphous InGaZnO₄ from interface 2, amorphous InGaZnO₄ over amorphous SiO₂", "stack": "amorphous SiO₂ on amorphous InGaZnO₄", "series": ["the passivants of one O vacancy (at O204, a vacancy of O) in a stack of amorphous SiO₂ on amorphous InGaZnO₄, by the passivant", "2 F at the O vacancy of amorphous InGaZnO₄ in a stack of amorphous SiO₂ on amorphous InGaZnO₄, by its depth at interface 2, amorphous InGaZnO₄ over amorphous SiO₂"], "model": "The clean cell has 245 atoms and is 11.0 × 11.0 Å in the plane. It repeats 14 Å of amorphous InGaZnO₄ and 12 Å of amorphous SiO₂, with no vacuum. The periodic stack has 14 Å of amorphous InGaZnO₄ and 12 Å of amorphous SiO₂, with two abrupt interfaces and no hydrogen. Both glasses were melted and quenched together, with walls to keep their cations from mixing, on the learned potential NEP89, and then annealed on the learned potential PET-MAD, while a restraint kept the layers from polarising along the normal. This one was chosen from 8 that r²SCAN relaxed, by their energies, gaps, built-in fields and odd coordinations. r²SCAN aged it by keeping whichever of 644 local disturbances lowered it, and relaxed its atoms and its period at a fixed area. The disorder of so small a cell leaves a built-in field of about 0.6 V/nm in the amorphous SiO₂, in r²SCAN. It is one model of many possible local structures.", "method": "Plane-wave PAW DFT in our DFT code, with waves that fade out about a cutoff of 510 eV and end at 561, the one k-point (¼, ¼, ¼) and 0.01 eV of Gaussian smearing. The meta-GGA r²SCAN and the screened hybrid HSE06 each relaxed all the atoms, at a fixed lattice. The learned potential PET-MAD, which knows no charge, relaxed 50 starts of the bare defect and 58 with the passivant, and proposed their forms. Rough neutral single points, and then the relaxed states' orbitals, suggested which charges could be stable with the Fermi level between about -0.2 and 2.9 eV on HSE06's scale below. No charge past ±4 was tried, nor past ±2 in a cell that differs from the clean one only by an O atom or an added H. r²SCAN relaxed the likeliest forms, and any that were built by rule, with the charge +2, +1 or 0 when bare and +2, +1 or 0 with the passivant. In each charge that the bare defect or the passivated one held, it also relaxed any new form among the lowest two that another learned potential found from those forms and 32 or more distortions. For the bare and the passivated defect that search had two rounds, whose starts and forms are counted together, repeats included. The second had more and other distortions, and handed up to twice as many forms to r²SCAN. In the end, in the model of the images, one Gaussian and its dipole were replaced, unless that gave a lower energy, by three Gaussian charges of either sign, at the defect's centre and 4 Å above and below it, which add up to its own and are fitted to the far atoms' potential. The forms were then ranked again. HSE06 relaxed the lowest of them, and further starts. Each charge's lowest state was then solved again with a free spin and a search for lower electronic states. A charge counts only if it stays at the defect, and its periodic images are removed by this study's own solution of Komsa and Pasquarello's model for layered dielectrics. The single points are only of the charges that HSE06 holds. So small a cell can't show a shallow level. A layer's band edges are calculated apart, in the same functional on a k-mesh, and lined up by the potential at its inner atoms. They are the bulk material's, and lack a thin layer's confinement, though a monolayer's are those of the lone sheet. A crystal's have r²SCAN's shift from spin–orbit coupling, which nothing else has, and a glass's lie in the tails of its bands. No energy has vibrations or temperature.", "known_errors": "Against 10 measured activation energies of H₂'s reaction with dangling bonds and of the H's loss, with zero-point terms, HSE06 was 0.35 eV off on average (16% of their size). That missed our marks, but beat predicting no change between like cases. The others' mean misses were: HISS 0.36 eV (17%), r²SCAN 0.39 eV (18%). At the Si and Ge of a channel, its barriers counted from H₂ in the gas were on average 0.33 eV too low (21%), and its energies to free an H atom 0.48 eV too high (18%). Some of the measured barriers count from H₂ dissolved in the oxide, which could move that first error by 0.1 eV (6%) either way. Those are all in Si, SiGe, SiC or SiO₂, and no other material's, passivant's or step's energy was checked. r²SCAN's anharmonic X–H stretches were on average 2.6% from 12 measured ones, some of them on free surfaces. That failed our check, as it did no better between like cases than predicting no change. Against 10 measured levels of dangling bonds at Si and SiC under SiO₂, HSE06 was 0.58 eV off on average (28% of the gap). That failed our check, as it did no better between like cases than predicting no change. On Si its +1/0 levels were on average 0.31 eV too low (28%), and its 0/−1 levels 0.13 eV too high (12%). On SiC those of a C adatom over a second-layer C, which may not be the measured centre, were 2.01 eV too high (62%). Against 46 measured levels of main-group defects in bulk crystals, placed in the middle of such stacks' channels, HSE06 gave a value for 43, and was 0.13 eV off on average (7% of the gap). That missed our marks, but beat predicting no change between like cases. Against 24 measured levels of transition metals placed likewise, HSE06 was 0.18 eV off on average (13% of the gap). That passed our check. Against 9 measured levels in insulators, which are less surely assigned, HSE06 gave a value for 7, and was 0.54 eV off on average (8% of the insulator's calculated gap), mostly too low. That missed our marks, but beat predicting no change between like cases. Against 36 measured valence offsets at insulators, HSE06 was 0.73 eV off on average (36% of their size), mostly too low. That missed our marks, but beat predicting no change between like cases. HSE06's isotropic hyperfine couplings were a median of 22% from 9 measured ones. That missed our marks, but beat predicting no change between like cases. This stack's HSE06 barrier for holes from amorphous InGaZnO₄ into amorphous SiO₂, as a mean over its interfaces, is 0.81 eV (51%) under one laboratory's measurement. A 4×4 k-mesh moved r²SCAN's formation energies of seven defects by up to 0.03 eV (about 1%) in a stack on Si that is 12 Å wide, and a Si vacancy's by 0.18 eV (about 5%) in one of 11 Å. The search for forms had one round unless the method says two, and it can miss a lower one, above all in a glass. After one round, a harder search put some charge over 0.1 eV lower in r²SCAN in 18 of 70 random defects, by 0.55 eV on average (19% of those formation energies) and up to 1.3. After two, a third round did so in 8 of 50 others, by 0.47 eV on average (23% of those formation energies) and up to 1.0. A state with fewer than two unpaired electrons had our DFT code's light search for lower electronic states, and its standard one lowered none of 180 such states. In 139 defects, VASP's r²SCAN levels on the same structures differed by 0.02 eV on average (0.8% of the first layer's HSE06 gap). In 73 cases drawn at random, a wider search from another seed found a passivated form over 0.1 eV lower in r²SCAN for 21, by up to 3.44 eV (74% of its binding energy). In 69 cases, VASP's r²SCAN binding energy on the same structures differed by 0.03 eV on average (0.5%).", "notes": ["The lone interstitial: In HSE06's charge −1 it brings the new bonds Ga4–O225, In37–F246, Zn45–O140, Zn47–O231, Zn48–O114 and Zn48–F246. Charge +1 is lower in part of the gap, with holes in a new bond between two of the stack's anions beside the F. At the valence edge only the ion is used, since such a glass can trap holes in that way by itself.", "Bare: No vacancy was annealed. An ionic glass can close up around an ionised one, so charge +2 may reach lower forms, which would raise its levels. In two bulk cells of amorphous IGZO, anneals gained 0.5 to 0.9 eV, though much of that may have been the glass's own ageing.", "Bare: A level within about 1 eV of an edge of amorphous InGaZnO₄ may be that of a carrier which the glass traps by itself, beside the defect.", "With the passivant: Other charges were tried only in r²SCAN, which gave none that HSE06 took up. This cell can't show a shallow level."], "conventions": "Edges, levels and orbitals count from each functional's own valence edge of amorphous InGaZnO₄, where that layer comes nearest to the bare defect, though a lone interstitial inside that layer counts from the edge at its own place. A built-in field makes that edge vary with depth, which moves any energy that changes the charge. A binding energy is what it takes to remove the passivant, and a reaction energy is negative where passivation gives energy off. An energy at an edge or at mid-gap has the Fermi level there in amorphous InGaZnO₄, and each defect in its lowest held charge. Atoms keep their numbers in the clean stack, added ones follow those, and z runs across the layers. Each near atom is at its periodic image nearest the defect, so a bond may cross the cell's edge. An IAO charge is an atom's charge in our DFT code's intrinsic atomic orbitals.", "band_edges_eV": {"HSE06": {"amorphous InGaZnO₄": {"valence": 0.0, "conduction": 2.62}, "amorphous SiO₂": {"valence": -1.17, "conduction": 6.3}}, "HISS": {"amorphous InGaZnO₄": {"valence": 0.0, "conduction": 3.55}, "amorphous SiO₂": {"valence": -1.33, "conduction": 7.21}}, "TASK": {"amorphous InGaZnO₄": {"valence": 0.0, "conduction": 2.47}, "amorphous SiO₂": {"valence": -1.39, "conduction": 7.11}}, "r²SCAN": {"amorphous InGaZnO₄": {"valence": 0.0, "conduction": 1.51}, "amorphous SiO₂": {"valence": -1.19, "conduction": 5.18}}}, "binding_energy_eV": {"against 2 free F atoms": {"with both in charge 0": {"HSE06": 9.03, "HISS": 9.44, "r²SCAN": 9.75}, "at the valence edge": {"HSE06": 4.54, "HISS": 3.75, "r²SCAN": 7.1}, "at mid-gap": {"HSE06": 7.16, "HISS": 7.31, "r²SCAN": 8.61}, "at the conduction edge": {"HSE06": 9.03, "HISS": 9.44, "r²SCAN": 9.75}}, "against 2 separate atoms of interstitial F, as found at one place 5.1 Å into the amorphous InGaZnO₄": {"at the valence edge, with that as the fluoride ion": {"HSE06": 3.28, "r²SCAN": 3.22}, "at mid-gap, with that as the fluoride ion": {"HSE06": 3.28, "r²SCAN": 3.22}, "at the conduction edge, with that as the fluoride ion": {"HSE06": 2.53, "r²SCAN": 2.85}, "at mid-gap, with that in its lowest charge, which in HSE06 is +1": {"HSE06": 2.46, "r²SCAN": 3.22}}}, "reaction_energy_at_mid-gap_eV": {"exchanging atoms with F₂ molecules": {"HSE06": -5.61, "HISS": -6.01, "r²SCAN": -6.9}, "from 2 HF, giving off H₂": {"HSE06": 0.2, "HISS": 0.07, "r²SCAN": -1.27}}, "effect on the gap of amorphous InGaZnO₄": {"bare, it has a deep level in the gap; with the passivant, it is neutral across the gap": ["HSE06", "HISS", "r²SCAN"]}, "lowest_held_charges_as_the_Fermi_level_rises_through_that_gap": {"bare": {"HSE06": ["+2", "0"], "HISS": ["+2", "0"], "TASK": ["+2", "+1", "0"], "r²SCAN": ["+2", "+1", "0"]}, "passivated": {"HSE06": ["0"], "HISS": ["0"], "r²SCAN": ["0"]}}, "charge_transition_levels_eV": {"bare": {"+2/+1, which are never the lowest together in HSE06": {"HSE06": 2.29, "HISS": 2.92, "TASK": 1.4, "r²SCAN": 1.28}, "+2/0": {"HSE06": 2.25, "HISS": 2.84, "TASK": 1.45, "r²SCAN": 1.33}, "+1/0, which are never the lowest together in HSE06": {"HSE06": 2.21, "HISS": 2.77, "TASK": 1.5, "r²SCAN": 1.37}}, "passivated": "No deep level was found."}, "agreement_of_the_functionals": {"spread_of_the_binding_energy_at_mid-gap": "1.45 eV, or 20% of HSE06's binding energy", "all_give_the_reaction_with_the_elements_one_sign": true, "all_give_one_effect_on_the_gap": true}, "bare_at_mid-gap_in_HSE06": [{"charge": "+2", "net_spin_moment_mu_B": 0, "atoms": [{"atom": "Zn55", "bonds_angstrom": {"O181": 1.887, "O95": 1.989, "O227": 1.998, "O189": 2.236}, "bond_angles_degrees": [79.1, 88.0, 89.2, 117.1, 137.5, 157.5], "iao_charge": 1.5, "iao_charge_in_the_clean_stack": 1.51}, {"atom": "Ga6", "bonds_angstrom": {"O201": 1.895, "O81": 1.949, "O213": 1.957, "O198": 1.959, "O115": 2.049}, "iao_charge": 1.13, "iao_charge_in_the_clean_stack": 1.11}, {"atom": "In38", "bonds_angstrom": {"O125": 1.985, "O68": 2.017, "O98": 2.062, "O189": 2.142}, "bond_angles_degrees": [82.1, 86.4, 88.6, 118.2, 136.0, 150.1], "iao_charge": 1.17, "iao_charge_in_the_clean_stack": 1.16}, {"atom": "In27", "bonds_angstrom": {"O231": 2.08, "O89": 2.132, "O192": 2.169, "O221": 2.196, "O232": 2.238, "O121": 2.276}, "iao_charge": 1.17, "iao_charge_in_the_clean_stack": 1.17}, {"atom": "O225", "bonds_angstrom": {"Zn47": 1.954, "Zn45": 1.986, "In35": 2.126, "Zn51": 2.297}, "bond_angles_degrees": [78.8, 79.6, 87.2, 98.7, 124.5, 131.3], "iao_charge": -1.23, "iao_charge_in_the_clean_stack": -1.12}, {"atom": "Zn51", "bonds_angstrom": {"O106": 1.872, "O187": 1.965, "O122": 1.973, "O225": 2.297}, "bond_angles_degrees": [74.7, 85.5, 86.5, 91.1, 117.6, 144.0], "iao_charge": 1.49, "iao_charge_in_the_clean_stack": 1.51}, {"atom": "O201", "bonds_angstrom": {"Ga6": 1.895, "Ga12": 1.941, "Zn57": 1.992}, "bond_angles_degrees": [96.0, 107.5, 143.8], "iao_charge": -0.97, "iao_charge_in_the_clean_stack": -1.05}, {"atom": "Zn59", "bonds_angstrom": {"O222": 1.971, "O119": 1.988, "O90": 1.993, "O117": 2.029}, "bond_angles_degrees": [84.6, 89.8, 91.7, 109.7, 128.3, 156.5], "iao_charge": 1.55, "iao_charge_in_the_clean_stack": 1.54}], "distances_across_the_defect_angstrom": {"Zn55–In38": 3.4, "Ga6–In38": 4.24, "Zn55–Ga6": 4.28}, "new_bonds_angstrom": {"Ga6–O213": 1.96, "Zn45–O140": 2.13, "Zn51–O225": 2.3, "Zn55–O189": 2.24}, "broken_bonds_angstrom": {"In27–O225": 3.31, "Zn51–O201": 3.36, "Zn59–O95": 2.94, "Zn60–O98": 2.52}, "largest_move_of_a_host_atom_angstrom": {"within 5 Å": 0.88, "beyond": 0.61}, "included_correction_for_periodic_images_eV": 0.28}], "passivated_in_HSE06": [{"charge": "0", "net_spin_moment_mu_B": 0, "atoms": [{"atom": "F246", "bonds_angstrom": {"In23": 2.18, "In38": 2.223}, "bond_angles_degrees": [93.8], "iao_charge": -0.56}, {"atom": "F247", "bonds_angstrom": {"Ga6": 2.077, "Zn55": 2.133, "In38": 2.253}, "bond_angles_degrees": [88.7, 128.6, 142.7], "iao_charge": -0.58}, {"atom": "Zn55", "bonds_angstrom": {"O181": 1.926, "O227": 2.039, "O95": 2.105, "F247": 2.133}, "bond_angles_degrees": [88.2, 94.5, 96.7, 111.4, 126.5, 132.1], "iao_charge": 1.53, "iao_charge_in_the_clean_stack": 1.51}, {"atom": "Ga6", "bonds_angstrom": {"O115": 1.94, "O198": 1.943, "O201": 2.039, "O213": 2.047, "F247": 2.077, "O81": 2.118}, "iao_charge": 1.15, "iao_charge_in_the_clean_stack": 1.11}, {"atom": "In38", "bonds_angstrom": {"O125": 2.016, "O98": 2.103, "O68": 2.108, "O189": 2.153, "F246": 2.223, "F247": 2.253}, "iao_charge": 1.21, "iao_charge_in_the_clean_stack": 1.16}], "distances_across_the_defect_angstrom": {"Zn55–In38": 3.07, "Ga6–In38": 3.9, "Zn55–Ga6": 3.99}, "new_bonds_angstrom": {"Ga6–O213": 2.05, "Ga6–F247": 2.08, "In23–F246": 2.18, "In38–F246": 2.22, "In38–F247": 2.25, "Zn55–F247": 2.13}, "largest_move_of_a_host_atom_angstrom": {"within 5 Å": 0.37, "beyond": 0.12}, "included_correction_for_periodic_images_eV": 0.0, "near_atoms_angstrom": {"F247": [0.83, 0.53, -0.02], "F246": [-1.16, -0.83, 0.18], "In38": [-0.79, 0.92, 1.5], "Zn55": [1.1, -1.41, 0.84], "In23": [-2.1, 0.36, -1.38], "O81": [-0.56, 1.82, -2.02], "Ga6": [1.51, 1.76, -1.55], "O189": [0.52, -0.24, 2.76], "O75": [-1.07, -0.96, -2.51], "O98": [-2.5, 1.41, 0.39], "O95": [1.33, -2.38, -1.01], "O227": [-0.23, -2.87, 1.36], "O115": [1.19, 3.12, -0.2], "O68": [-2.11, -0.23, 2.67], "O181": [2.8, -1.06, 1.67], "O198": [1.98, 0.34, -2.79], "O125": [-0.09, 2.6, 2.37], "O201": [3.22, 1.36, -0.52], "Ga15": [0.02, -3.59, -0.37], "In40": [-2.18, -2.21, 2.03], "Ga12": [2.64, 2.68, 0.87], "O88": [-3.72, -1.57, 0.72], "O213": [2.5, 3.28, -2.49]}}], "higher_forms_with_the_passivant": {"charge 0": {"r²SCAN": [{"eV_higher": 0.85, "net_spin_moment_mu_B": 0, "new_bonds_angstrom": {"Ga6–O213": 1.99, "In23–F246": 2.33, "In33–F247": 2.19, "In38–F246": 2.13, "In38–F247": 2.19, "Zn47–F247": 2.08, "Zn51–O225": 2.25, "Zn55–F246": 2.02}, "broken_bonds_angstrom": {"In27–O225": 3.24, "Zn51–O201": 3.33}}]}}, "charges_tried_and_not_held_with_the_passivant": {"r²SCAN": {"+2": "a hole lay in the stack's own filled states, wholly or in part", "+1": "the charge or a change of bonds went elsewhere in the stack"}}, "run_times": ["r²SCAN relaxation in our DFT code, 55 runs (244 to 246 atoms): 90 to 851 s each on 16 vCPUs (AMD EPYC, Intel Xeon).", "search of the defect's forms with the learned potential PET-MAD, 6 runs (244 to 246 atoms): 175 to 599 s each on 16 vCPUs (AMD EPYC, Intel Xeon).", "r²SCAN single point with a search for lower states in our DFT code, 9 runs (244 to 246 atoms): 126 to 330 s each on 16 vCPUs (AMD EPYC).", "r²SCAN rough single points on the proposed forms in our DFT code, 14 runs (244 to 246 atoms): 38 to 298 s each on 16 vCPUs (AMD EPYC, Intel Xeon).", "relaxations with a learned potential, and not DFT, 14 runs (244 to 246 atoms): 6 to 21 s each on one shared H100.", "HSE06 relaxation in our DFT code, 3 runs (245 to 246 atoms): 22 to 34 s each on one H200.", "HSE06 single point with a search for lower states in our DFT code, 4 runs (245 to 246 atoms): 34 to 49 s each on one H200.", "HSE06 relaxation in our DFT code, 5 runs (244 to 246 atoms): 323 to 756 s each on 16 vCPUs (AMD EPYC).", "HSE06 single point with a search for lower states in our DFT code, 4 runs (244 to 246 atoms): 535 to 1,165 s each on 32 vCPUs (AMD EPYC).", "HISS single point with a search for lower states in our DFT code, 4 runs (244 to 245 atoms): 51 to 93 s each on one H200.", "TASK single point with a search for lower states in our DFT code, 4 runs (244 to 245 atoms): 119 to 348 s each on 16 vCPUs (AMD EPYC).", "HISS single point with a search for lower states in our DFT code (246 atoms): 793 s on 32 vCPUs (AMD EPYC).", "HSE06 relaxation in our DFT code, 2 runs (246 atoms): 17 to 43 s each on one H100."]}